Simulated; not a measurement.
{"formula": "SrIn2Sn2", "space_group": "P-3m1", "property": "Bader charges", "method": {"name": "r²SCAN, with Bader's analysis of the density", "program": "our DFT code", "known_error": "In our tests on over 100 crystals, our DFT code's and VASP's mean charges of an element differed by 0.01 e in the median, and by about 0.3 e at most, in perchlorates, where our DFT code's match a calculation with all the electrons."}, "notes": ["A Bader charge is not an oxidation state: in a salt it's usually smaller, and in an alloy it also counts how the atoms share the space.", "Our own script averages the atoms' charges, and gives any maximum of the density on a bond between two like atoms of a non-metal or metalloid to those atoms.", "Electrons between the atoms, as in an electride, count as an atom's unless the density has a maximum there.", "The values leave out spin–orbit coupling.", "The remaining notes are on the crystal's structure and ground state.", "r²SCAN puts grey tin, the reference for Sn, about 0.1 eV per atom too far below white tin, the metal (against the real difference in Mehl et al., arXiv:2010.07168). So a metal's formation energy can be about 0.1 eV too high for each Sn atom, as our fit to measured intermetallics also finds, with a wide scatter. That changes its energy above the hull only where elemental Sn is a competing phase."], "structure": {"cell": {"a": 4.792, "c": 7.962}, "sites": [["Sr", "1a", 0, 0, 0], ["In", "2d", "1/3", "2/3", 0.3634], ["Sn", "2d", "1/3", "2/3", 0.7491]], "relaxed_in": "r²SCAN", "starting_structure": "a calculated one from the Alexandria database"}, "values": {"mean_charges_e": {"Sr": 1.39, "In": 0.17, "Sn": -0.87}, "mean_basin_volumes_Å3": {"Sr": 21.7, "In": 29.0, "Sn": 39.4}}, "ground_state": {"method": "r²SCAN", "program": "our DFT code", "energy_above_hull_meV_per_atom": 8, "magnetic_order": "none"}, "run_times": {"this_property": ["Our DFT code, r²SCAN single point with Bader charges (5 atoms, 756 k-points): 12 s on 4 vCPUs (AMD EPYC)."]}}